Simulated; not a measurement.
{"formula": "Sr2CaMg2", "space_group": "P2_1/m", "property": "relaxed structure and formation energy", "method": {"name": "r²SCAN", "program": "dft", "known_error": "On alloys and other crystals with few anions or none in our tests, it missed measured formation enthalpies by 0.05 eV per atom and volumes by 1.5% on average. Its competing phases and elements may have used any of our builds. Put on one zero, their energies agreed within 0.13 meV per atom in nine of ten, but about one magnetic run in fifty ended in another state."}, "notes": ["A learned potential took the relaxation's first steps, and DFT finished it. No distortion of lower symmetry was looked for, except any that an order of spins or orbitals brings, so the crystal may be unstable against one.", "The states at the Fermi level are averaged over about 0.1 eV.", "A label such as Sr1 counts that element's sites, in the structure's order."], "values": {"formation_energy_eV_per_atom": null, "cohesive_energy_eV_per_atom": 1.82, "band_gap_eV": 0.0, "states_at_fermi_level_per_eV_per_atom": 0.73, "unenhanced_sommerfeld_coefficient_mJ_per_K2_per_mol_of_atoms": 1.71, "density_g_per_cm3": 2.22, "volume_Å3_per_atom": 39.56, "magnetic_order": "ferrimagnetic", "kind_of_order_is_decided_in_this_method": true, "net_moment_μB_per_formula_unit": 0.02, "dimensions_of_bonding": 3, "is_polar": false, "nearest_neighbours_Å": {"Mg–Mg": 3.07, "Ca–Mg": 3.29, "Sr–Mg": 3.51}, "neighbours": {"Sr1": "5 Mg at 3.63 to 3.92 Å, 3 Ca (1 at 4.07 and 2 at 4.39 Å) and 5 Sr (2 at 4.17, 2 at 4.19 and 1 at 4.58 Å)", "Sr2": "3 Mg (1 at 3.51 and 2 at 3.53 Å), 4 Ca (1 at 3.98, 1 at 4.07 and 2 at 4.23 Å) and 5 Sr (2 at 4.07, 2 at 4.19 and 1 at 4.58 Å)", "Ca": "6 Mg at 3.29 to 3.53 Å and 7 Sr at 3.98 to 4.39 Å", "Mg1": "3 Mg (1 at 3.07 and 2 at 3.70 Å), 3 Ca (1 at 3.29 and 2 at 3.49 Å) and 4 Sr (1 at 3.63, 2 at 3.65 and 1 at 3.92 Å)", "Mg2": "1 Mg at 3.07 Å, 3 Ca (1 at 3.31 and 2 at 3.53 Å) and 4 Sr (1 at 3.51, 2 at 3.53 and 1 at 3.74 Å)"}, "energy_above_hull_meV_per_atom": null}, "structure": {"cell": {"a": 7.507, "b": 5.788, "c": 9.629, "beta": 109.02}, "sites": [["Sr", "2e", 0.1083, 0.25, 0.3939], ["Sr", "2e", 0.1367, 0.25, 0.9257], ["Ca", "2e", 0.5637, 0.25, 0.7662], ["Mg", "2e", 0.6067, 0.25, 0.4366], ["Mg", "2e", 0.6214, 0.25, 0.1222]], "relaxed_in": "r²SCAN", "before_relaxation": {"source": "a calculated one from the Alexandria database", "space_group": "P2_1/m", "cell": {"a": 7.487, "b": 5.79, "c": 9.599, "beta": 109.57}, "sites": [["Sr", "2e", 0.1091, 0.25, 0.3944], ["Sr", "2e", 0.1379, 0.25, 0.9273], ["Ca", "2e", 0.5641, 0.25, 0.7671], ["Mg", "2e", 0.6057, 0.25, 0.436], ["Mg", "2e", 0.6235, 0.25, 0.1241]]}}, "notes_on_the_results": {"notes": ["The energy above the hull has no value, since the competing phases weren't searched for spins that no one atom holds, which could lower them too. Nor were the elements, so the formation energy, which such spins could change by much of its size, has no value either.", "The spin density's absolute value adds up to 1.18 μB per formula unit, and the moments within atomic spheres, without their signs, to 0.12. Before it's relaxed, this state lies 5.2 meV per atom below the one without spin, and 5.1 on a finer k-mesh. DFT often gives a metal weak moments that the real one lacks, so this one's may not be real."]}, "run_times": {"relaxation_and_ground_state": ["The learned potential PET-MAD, first guess at the structure, which DFT may not use (10 atoms): 12 s on 4 vCPUs (Intel Xeon).", "r²SCAN single point, 2 runs (10 atoms): 9 s (90 k-points, light settings) and 48 s (24 k-points, spin-polarised) on 4 vCPUs (Intel Xeon).", "r²SCAN single point (10 atoms, 90 k-points, spin-polarised, light settings): 10 s on 16 vCPUs (AMD EPYC).", "r²SCAN relaxation, 2 runs (10 atoms): 16 s (100 k-points, 6 steps) and 19 s (240 k-points, 2 steps) on 16 vCPUs (Intel Xeon).", "r²SCAN single point, 23 runs: from 32 s (10 atoms, 64 k-points, light settings) to 16 min (10 atoms, 560 k-points, spin-polarised) on 4 vCPUs (Intel Xeon), summing to 92 min.", "r²SCAN relaxation (10 atoms, 240 k-points, spin-polarised, 4 steps): 4.4 min on 16 vCPUs (Intel Xeon).", "r²SCAN single point with band energies (10 atoms, 240 k-points, bands at 182 k-points, spin-polarised): 8.1 min on 4 vCPUs (Intel Xeon).", "Together these used 8.1 vCPU-hours."]}}